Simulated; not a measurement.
{"subject": "A step of wet etching: the Ge–H bond of GeH(GeH₃)₂–H, attacked in water by water, with 1 further water molecule", "context": "The cluster is a free molecule that stands for one site of germanium, with no lattice to hold it. The etchant is met in rinses and every aqueous bath. Clusters and etchants are crossed systematically, so this needn't be a workable etch, and one step's rate isn't a film's etch rate.", "cluster_smiles": "[GeH3][GeH:1]([GeH3])[H:2]", "etchant_smiles": "[OH2:3]", "numbered_atoms": "1 is the centre, 2 leaves it, and 3 or an atom like it attacks. Protons on N, O, S and halogens are free to move, so the names are of the starting forms.", "total_charge": 0, "method": {"search": "A learned potential (OrbMol-v2), with a correction for the solvent that we fitted to DFT, searched at random for the complexes, intermediates and saddles, with protons passing directly or by way of the other molecules. It kept only paths on which the named etchant breaks the named bond, though a water may bind the centre too, and which leave the cluster's other bonds whole. So an attack by another of the molecules, on another bond or on a capping group may be faster. Most of that search ran on a quicker network that we taught to copy the potential, which then refined the lowest. All structures are closed shells, so no path by way of radicals, or of the solid's own electrons and holes, was searched.", "structures_and_vibrations": "B3LYP-D4 in PySCF, in a C-PCM continuum of water with SMD's radii (but at least 2 Å for metals), then converged the lowest candidates, followed each saddle downhill to both its ends by relaxations in short steps, and gave the vibrations, by differences of its forces. Its basis is def2-SVP on H to F, and def2-TZVP on heavier atoms without the main groups' f functions, with diffuse functions on N, chalcogens and halogens. Every structure, vibration and energy here is from DFT or beyond. ", "energies": "Final energies are single points by PySCF, in the def2-TZVPD basis with density fitting, in SMD's continuum of water at 25 °C, with SMD18's radii for Br and I and at least 2 Å for each metal. Elements past Kr have def2's scalar-relativistic core potentials, and there is no other relativity, no spin–orbit coupling and no counterpoise correction. The second continuum is C-PCM, with 1.2 times the van der Waals radii (1.32 Å for H, and at least 2.4 Å for metals) and no surface tensions. The values in a vacuum are on the same structures. There most ions with two or more negative charges don't bind their last electrons, which only the basis holds in. CCSD(T) is a composite estimate of its basis limit in a vacuum, with ωB97M-V's solvation energy added: Hartree–Fock in quadruple zeta, MP2's correlation extrapolated from triple and quadruple zeta (both by PySCF), and Psi4's DLPNO-CCSD(T) less its local MP2 in triple zeta, with its normal cut-offs, but for a tight one on pairs and looser ones on triples. The bases are jun-cc-pV(n+d)Z for H, B to F and Al to Cl, cc-pwCVnZ for the d block, and aug-cc-pwCVnZ less its highest diffuse shell for the heavier p block, with core potentials from Cu on. The d block's outer cores and the heavier p block's d shells are correlated, and other cores are frozen. On 14 small reactions of ours, the local approximation was 0.014 eV (0.6% of their mean size) from canonical CCSD(T) on average, and at most 0.04 eV (3%), and bound every complex a little too weakly.", "charges_and_bond_orders": "Charges, Wiberg's bond orders (both in intrinsic atomic orbitals) and frontier levels are ωB97M-V's in SMD. Atoms are numbered by their lines in that point's own structure, and angles are in degrees.", "free_energies": "A free energy adds to each method's energy the zero-point and thermal terms of a rigid rotor and harmonic oscillator, with Grimme's free-rotor entropy for soft modes, at 1 mol/L. Each state is the lowest arrangement that was found for it, with no symmetry number or entropy of conformers, so values are for one bond. Changes of conformer and of hydrogen bonds, the moves of protons away from an intermediate's centre or within the reactants' and products' complexes, and a metal's uptake of water are all taken to be fast.", "barriers_and_rates": "The barrier is the largest rise in free energy along the path, from the separate reactants, their complex, or any intermediate that is reached before that rise's top. B3LYP-D4, with estimated thermal terms, judges which minima off the path are so reached. But where such a minimum seemed deep enough to raise the barrier, and its way in lay within about 30 kJ/mol of that top, ωB97M-V at 25 °C settles it for all methods. Every method's barrier is along the path that is lowest by ωB97M-V, which needn't be its own lowest. Rates are Eyring's, with no tunnelling or recrossing. The continuum is that of pure water at 25 °C at every temperature, which is a rough stand-in for a hot or concentrated bath, and its own entropy is counted in the energy. Bringing molecules together costs a gas's entropy here, so a barrier from the separate reactants probably grows too fast with temperature, by roughly 15 kJ/mol in 100 K, and these rates give no reliable activation energy."}, "known_errors": "These calculations missed their check against measurements, in every method. On 31 measured rates of molecules in water, ωB97M-V's barriers are 13 kJ/mol (17%) off on average, which is over a hundredfold in rate. It orders 49 of 53 clearly different pairs of molecules' rates rightly, but its differences are about as far off as the measured ones are large. Against 19 etch rates of Si, Ge and their compounds, each taken as one site's barrier, it's 27 kJ/mol (30%) off, and orders only 16 of 21 clear pairs rightly, so it doesn't predict selectivities. Its 22 activation energies are 30 kJ/mol (51%) too low on average. No molecule tested an oxidation, fluoride's attack on Si, or any bond of Si or Ge but Si–O, and nothing tested HfO₂, ZrO₂, a low-k film or any III–V compound but AlN. For bonds of Ge, ωB97M-V rightly makes SiGe slower than Si in TMAH, but with a barrier 40 kJ/mol (46%) too high. That of Ge in H₂O₂ is 57 (83%) too high, which wrongly makes it slower than Si there, though it really etches far faster. In our own tests, three new searches in place of the one, with an earlier and less thorough way of following them up, moved 102 barriers by 4 kJ/mol (6%) on average, 13 of them by over 10, and by at most 26. Converging and vibrating the structures again in a triple-zeta basis on every atom moved 21 smaller cases' barriers by 1.2 kJ/mol (1.4%) on average, and by at most 4. The forces leave out the grid's response. Adding it, on a finer grid, moved 34 structures' free energies by 0.3 kJ/mol on average (0.4% of a typical barrier), and by at most 3.", "separate_reactants": {"about": "The zero of every level is the cluster alone at 1 mol/L, and the etchant together with its waters at 27.7 mol/L, which is pure water's 55.3 shared among such clusters, each in the continuum.", "cluster": {"centre": "Ge2", "centre's_charge": 0.15, "centre's_neighbours": [{"atoms": "Ge2–H7", "group": "H, which leaves", "length_ang": 1.546, "bond_order": 0.97, "charge": -0.08}, {"atoms": "Ge2–Ge1", "group": "GeH₃", "length_ang": 2.437, "bond_order": 0.99, "charge": 0.28, "angle_from_the_leaving_atom": 110}, {"atoms": "Ge2–Ge3", "group": "GeH₃", "length_ang": 2.437, "bond_order": 0.99, "charge": 0.28, "angle_from_the_leaving_atom": 110}, {"atoms": "Ge2–H8", "group": "H", "length_ang": 1.546, "bond_order": 0.97, "charge": -0.08, "angle_from_the_leaving_atom": 107}], "highest_filled_eV": -9.348, "lowest_empty_eV": 1.337}, "etchant_with_its_waters": {"molecules": "2 H₂O", "highest_filled_eV": -11.431}}, "mechanism": "direct: no adduct of the new group was found to lie on the path", "lowest_path_found": [{"point": "the reactants' complex", "molecules": "Ge₃H₈ + 2 H₂O", "free_energy_at_25_C_kJ_per_mol": {"ωB97M-V": 18.2, "PBE0-D3(BJ)": 16.4, "r²SCAN-D4": 17.9, "LC-ωPBE-D3(BJ)": 17.3, "ωB97M-V in C-PCM": 30.8}, "energy_without_thermal_terms_by_ωB97M-V_kJ_per_mol": -18.1, "centre": "Ge2", "centre's_charge": 0.14, "centre's_neighbours": [{"atoms": "Ge2–H4", "group": "H, which leaves", "length_ang": 1.545, "bond_order": 0.96, "charge": -0.08}, {"atoms": "Ge2–Ge1", "group": "GeH₃", "length_ang": 2.436, "bond_order": 1.0, "charge": 0.28, "angle_from_the_leaving_atom": 110}, {"atoms": "Ge2–Ge3", "group": "GeH₃", "length_ang": 2.436, "bond_order": 1.0, "charge": 0.27, "angle_from_the_leaving_atom": 111}, {"atoms": "Ge2–H10", "group": "H", "length_ang": 1.547, "bond_order": 0.97, "charge": -0.07, "angle_from_the_leaving_atom": 107}], "imaginary_modes_counted_as_real_per_cm": ["30i"]}, {"point": "saddle 1", "what": "Between the two ends of its descents, Ge2–O6 forms, Ge2–H4 breaks and H16 moves from O6 to H4.", "unstable_mode_per_cm": "528i", "that_mode_mostly_changes": ["Ge2–H4", "H4–H16"], "free_energy_at_25_C_kJ_per_mol": {"ωB97M-V": 211.9, "PBE0-D3(BJ)": 205.3, "r²SCAN-D4": 202.0, "LC-ωPBE-D3(BJ)": 220.4, "ωB97M-V in C-PCM": 214.6}, "energy_without_thermal_terms_by_ωB97M-V_kJ_per_mol": 177.4, "centre": "Ge2", "centre's_charge": 0.43, "centre's_neighbours": [{"atoms": "Ge2–H4", "group": "H, which leaves", "length_ang": 2.229, "bond_order": 0.28, "charge": -0.51}, {"atoms": "Ge2–Ge1", "group": "GeH₃", "length_ang": 2.432, "bond_order": 0.97, "charge": 0.29, "angle_from_the_leaving_atom": 83}, {"atoms": "Ge2–Ge3", "group": "GeH₃", "length_ang": 2.43, "bond_order": 0.98, "charge": 0.31, "angle_from_the_leaving_atom": 82}, {"atoms": "Ge2–O6", "group": "OH₂", "length_ang": 2.011, "bond_order": 0.47, "charge": -0.7, "hydrogen_bonds_accepted": 0, "angle_from_the_leaving_atom": 64}, {"atoms": "Ge2–H10", "group": "H", "length_ang": 1.568, "bond_order": 0.88, "charge": -0.13, "angle_from_the_leaving_atom": 153}], "other_changing_bonds": [{"atoms": "H4–H16", "length_ang": 1.389, "bond_order": 0.19}, {"atoms": "O6–H16", "length_ang": 1.032, "bond_order": 0.63}]}, {"point": "the products' complex", "molecules": "Ge₃H₈O + H₂ + H₂O", "free_energy_at_25_C_kJ_per_mol": {"ωB97M-V": 23.7, "PBE0-D3(BJ)": 27.2, "r²SCAN-D4": 19.8, "LC-ωPBE-D3(BJ)": 27.1, "ωB97M-V in C-PCM": 31.9}, "energy_without_thermal_terms_by_ωB97M-V_kJ_per_mol": 5.7, "centre": "Ge2", "centre's_charge": 0.57, "centre's_neighbours": [{"atoms": "Ge2–H4", "group": "H₂, which leaves", "length_ang": 3.997, "bond_order": 0, "charge": 0.01}, {"atoms": "Ge2–Ge1", "group": "GeH₃", "length_ang": 2.444, "bond_order": 0.96, "charge": 0.26}, {"atoms": "Ge2–Ge3", "group": "GeH₃", "length_ang": 2.442, "bond_order": 0.96, "charge": 0.27}, {"atoms": "Ge2–O5", "group": "OH", "length_ang": 1.854, "bond_order": 0.71, "charge": -0.84, "hydrogen_bonds_accepted": 1}, {"atoms": "Ge2–H10", "group": "H", "length_ang": 1.543, "bond_order": 0.95, "charge": -0.08}]}], "barrier": {"at_25_C_kJ_per_mol": {"ωB97M-V": 211.9, "PBE0-D3(BJ)": 205.3, "r²SCAN-D4": 202.0, "LC-ωPBE-D3(BJ)": 220.4, "ωB97M-V in C-PCM": 214.6}, "range_over_the_methods_kJ_per_mol": 18.4, "that_range_as_percent_of_ωB97M-V's_barrier": 9, "by_ωB97M-V_it_runs": "from the separate reactants to saddle 1", "its_parts_by_ωB97M-V_kJ_per_mol": {"energy_in_a_vacuum": 183.7, "the_continuum": -6.4, "zero_point_energy": -3.2, "thermal_enthalpy": -2.1, "minus_T_times_entropy": 39.8}, "the_same_rise_by_the_structures'_B3LYP-D4_kJ_per_mol": 220.4}, "rates": [{"celsius": 25, "barrier_by_ωB97M-V_kJ_per_mol": 211.9, "log10_of_the_rate_per_second_in_pure_water": {"ωB97M-V": -24.3, "PBE0-D3(BJ)": -23.2, "r²SCAN-D4": -22.6, "LC-ωPBE-D3(BJ)": -25.8, "ωB97M-V in C-PCM": -24.8}}, {"celsius": 80, "barrier_by_ωB97M-V_kJ_per_mol": 219.5, "log10_of_the_rate_per_second_in_pure_water": {"ωB97M-V": -19.6, "PBE0-D3(BJ)": -18.6, "r²SCAN-D4": -18.1, "LC-ωPBE-D3(BJ)": -20.9, "ωB97M-V in C-PCM": -20.0}}, {"celsius": 160, "barrier_by_ωB97M-V_kJ_per_mol": 230.4, "log10_of_the_rate_per_second_in_pure_water": {"ωB97M-V": -14.8, "PBE0-D3(BJ)": -14.0, "r²SCAN-D4": -13.6, "LC-ωPBE-D3(BJ)": -15.9, "ωB97M-V in C-PCM": -15.2}}], "net_reaction": {"about": "That bond's reaction with the neutral reagent, between separate molecules in the continuum with no explicit water, each at 1 mol/L but for water, which is pure. Against eight measured equilibria, ωB97M-V's net reactions are 28 kJ/mol (109%) too favourable for the four in which HF replaces a borate's OH, and 6 (47%) off on average for the rest.", "smiles": "O + [GeH3][GeH2][GeH3] >> [H][H] + [OH][GeH]([GeH3])[GeH3]", "free_energy_at_25_C_kJ_per_mol": {"ωB97M-V": 6.4, "PBE0-D3(BJ)": 11.6, "r²SCAN-D4": 1.1, "LC-ωPBE-D3(BJ)": 10.6, "CCSD(T)": 9.6, "ωB97M-V in C-PCM": 5.1}, "energy_without_thermal_terms_by_ωB97M-V_kJ_per_mol": 19.8}, "starts_in_the_search": 9731, "series": ["Ge–H, with H or GeH₃ on the centre, in which what changes is the number of GeH₃ groups on the centre", "MH–H with two M′H₃ groups, in which what changes is the elements M and M′", "GeH(GeH₃)₂–H with each etchant"], "structures_ang": {"the separate cluster": ["Ge 0.078 -1.775 1.013", "Ge -0.942 0.286 0.205", "Ge 0.616 1.564 -1.163", "H 1.325 -1.458 1.865", "H -0.905 -2.591 1.881", "H 0.518 -2.656 -0.175", "H -2.202 -0.053 -0.624", "H -1.400 1.145 1.406", "H -0.028 2.865 -1.689", "H 1.074 0.728 -2.376", "H 1.867 1.945 -0.344"], "the reactants' complex": ["Ge 0.111 2.550 -0.356", "Ge -0.559 0.406 -1.297", "Ge 1.232 -1.240 -1.156", "H -1.827 -0.106 -0.578", "O -1.483 -2.453 1.323", "O -0.024 -0.334 2.428", "H 1.443 3.018 -0.980", "H 0.312 2.444 1.171", "H -0.953 3.637 -0.623", "H -0.932 0.603 -2.785", "H 1.858 -1.270 0.254", "H 0.725 -2.660 -1.486", "H 2.349 -0.882 -2.159", "H 0.819 -0.372 1.948", "H -1.682 -2.172 0.418", "H -0.989 -1.692 1.704", "H -0.399 0.524 2.173"], "saddle 1": ["Ge -1.511 -1.477 -0.022", "Ge 0.551 -0.263 0.414", "Ge 1.273 0.226 2.682", "H -0.857 1.415 0.825", "O -0.184 0.692 -3.177", "O 0.722 1.347 -0.780", "H -1.251 -2.984 -0.247", "H -2.166 -0.899 -1.293", "H -2.474 -1.296 1.166", "H 1.721 -0.936 -0.383", "H 1.920 1.623 2.713", "H 2.300 -0.811 3.191", "H 0.037 0.219 3.600", "H -0.890 0.048 -3.000", "H 0.468 0.204 -3.706", "H -0.071 1.763 -0.266", "H 0.411 1.130 -1.717"], "the products' complex": ["Ge 0.132 -1.107 1.741", "Ge 0.336 -0.720 -0.663", "Ge -1.744 -0.964 -1.918", "H -1.554 2.686 0.235", "O 0.946 1.016 -0.893", "O 3.017 1.455 0.884", "H -0.305 -2.561 2.012", "H 1.478 -0.853 2.452", "H -0.926 -0.155 2.333", "H 1.500 -1.519 -1.285", "H -1.561 -0.467 -3.367", "H -2.162 -2.448 -1.946", "H -2.863 -0.145 -1.247", "H -1.634 1.964 0.467", "H 0.254 1.652 -0.651", "H 2.282 1.321 0.239", "H 2.805 0.845 1.608"]}, "run_times": ["search by a learned potential (OrbMol-v2) plus a model of solvation, 3 runs (11 to 17 atoms): 18 to 995 s each on 16 vCPUs (AMD EPYC).", "convergence of saddles, with the descents to their ends, by B3LYP-D4 in C-PCM water, in PySCF (17 atoms): 523 s on 8 vCPUs (AMD EPYC).", "relaxation of the lowest candidates by B3LYP-D4 in C-PCM water, in PySCF, 2 runs (17 atoms): 220 to 264 s each on 8 vCPUs (AMD EPYC).", "vibrations by B3LYP-D4 in C-PCM water, in PySCF, 4 runs (12 to 17 atoms): 202 to 324 s each on 16 vCPUs (AMD EPYC).", "relaxation of the lowest candidates by B3LYP-D4 in C-PCM water, in PySCF, 5 runs (2 to 12 atoms): 12 to 58 s each on 4 vCPUs (AMD EPYC).", "vibrations by B3LYP-D4 in C-PCM water, in PySCF, 4 runs (2 to 11 atoms): 4 to 227 s each on 4 vCPUs (AMD EPYC).", "search by a learned potential (OrbMol-v2) plus a model of solvation, 3 runs (2 to 6 atoms): 10 to 25 s each on 4 vCPUs (AMD EPYC).", "def2-TZVPD single points in PySCF, in four functionals in SMD water, and in ωB97M-V also in C-PCM and a vacuum, 8 runs (2 to 17 atoms): 5 to 358 s each on 4 vCPUs (AMD EPYC, Intel Xeon)."]}